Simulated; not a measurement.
{"formula": "Ba2CrO4", "space_group": "Pnma", "property": "electric field gradients and quadrupole couplings", "method": {"name": "r²SCAN+U (U = 1 eV on Cr)", "program": "dft", "known_error": "In our tests on 74 crystals, none a known magnet or with a U, 83 quadrupole couplings lay typically 10% from the measured ones, but small ones can be far off, and in four salts with nearly degenerate d orbitals Fe's Mössbauer splittings were mostly 1.6 to 3 times too large."}, "notes": ["The gradients are for atoms at rest. Vzz is the tensor's principal value of largest size. A coupling is the size of eQVzz/h, for the isotope's tabulated quadrupole moment Q (Stone, IAEA, INDC(NDS)-0833, 2021). A site's number counts its element's sites in the structure's order.", "The gradients are those of the magnetic state, whose order, uneven filling of the orbitals or slight distortion can give a site a gradient or an asymmetry that the structure's symmetry forbids. Where it makes a site's atoms differ, the largest is given. An NQR line leaves out the hyperfine field of that order, which would split it.", "The remaining notes are on the crystal's structure and ground state.", "In our tests on oxides, the gap in r²SCAN with a U missed measured ones by 0.5 eV on average, and was about as often too wide as too narrow.", "r²SCAN+U can choose the wrong magnetic order, or give one to a crystal that really has none."], "caution": "Some of these results are doubtful; see the notes after them.", "structure": {"cell": {"a": 7.637, "b": 5.9, "c": 10.526}, "sites": [["Ba", "4c", 0.0059, 0.25, 0.1961], ["Ba", "4c", 0.3494, 0.25, 0.9262], ["Cr", "4c", 0.2816, 0.25, 0.5783], ["O", "4c", 0.0107, 0.25, 0.9197], ["O", "4c", 0.1888, 0.25, 0.4217], ["O", "8d", 0.1915, 0.0046, 0.648]], "relaxed_in": "r²SCAN+U (U = 1 eV on Cr)", "starting_structure": "a calculated one from the Materials Project"}, "values": {"sites": {"Ba1": {"Vzz_1e21_V_per_m2": 11.7, "asymmetry": 0.9, "isotope": "137Ba", "quadrupole_coupling_size_MHz": 66.8, "highest_NQR_line_MHz": 37.6}, "Ba2": {"Vzz_1e21_V_per_m2": -6.75, "asymmetry": 0.96, "isotope": "137Ba", "quadrupole_coupling_size_MHz": 38.5, "highest_NQR_line_MHz": 22.0}, "Cr": {"Vzz_1e21_V_per_m2": 1.27, "asymmetry": 0.08, "isotope": "53Cr", "quadrupole_coupling_size_MHz": 4.59, "highest_NQR_line_MHz": 2.3}, "O1": {"Vzz_1e21_V_per_m2": 2.65, "asymmetry": 0.13, "Vzz_axis": "along a (towards a neighbouring Cr)", "isotope": "17O", "quadrupole_coupling_size_MHz": 1.64, "highest_NQR_line_MHz": 0.491}, "O2": {"Vzz_1e21_V_per_m2": 3.84, "asymmetry": 0.1, "Vzz_axis": "towards a neighbouring Cr", "isotope": "17O", "quadrupole_coupling_size_MHz": 2.38, "highest_NQR_line_MHz": 0.712}, "O3": {"Vzz_1e21_V_per_m2": 3.09, "asymmetry": 0.34, "Vzz_axis": "towards a neighbouring Cr", "isotope": "17O", "quadrupole_coupling_size_MHz": 1.91, "highest_NQR_line_MHz": 0.562}}}, "ground_state": {"method": "r²SCAN+U", "program": "dft", "energy_above_hull_meV_per_atom": 0, "magnetic_order": "ferrimagnetic", "kind_of_order_is_decided_in_this_method": false}, "notes_on_the_results": {"notes": ["By Löwdin's projections, O1's p orbital along the axis of Vzz holds 1.56 electrons, and the two across it 1.68 each on average; O2's p orbital along the axis of Vzz holds 1.56 electrons, and the two across it 1.69 each on average; O3's p orbital along the axis of Vzz holds 1.56 electrons, and the two across it 1.69 each on average. These counts move charge from anions to cations, so they compare only between sites with like neighbours, and to about 0.03 electron. In our tests an imbalance of under 0.2 electron followed the gradient poorly.", "Where the asymmetry is near 1, Vzz's sign and axis say little.", "The remaining notes are on the crystal's structure and ground state.", "The magnetic order is undecided, since the lowest states are too close to rank with confidence.", "The gap depends on the order: in r²SCAN+U and on the same k-points, another state, with opposed spins and no net moment, has a gap that is 0.08 eV wider.", "The electrons with a U may settle in several states, and this is the lowest that a search found in this cell."]}, "run_times": {"this_property": ["r²SCAN+U single point with electric field gradients (28 atoms, 80 k-points, spin-polarised): 91 s on 16 vCPUs (AMD EPYC).", "r²SCAN+U single point (28 atoms, 80 k-points, spin-polarised): 84 s on 16 vCPUs (AMD EPYC).", "Together these used 47 vCPU-minutes."]}}